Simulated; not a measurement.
{"material": "amorphous In₀.₇Ti₀.₃O₁.₆₅ on GaN", "family": "amorphous insulators on GaN and silicon carbide", "design": {"channel": "GaN", "host": "In", "guest": "Ti", "share": 0.3, "nitrogen": 0}, "what": "one cell of amorphous In₀.₇Ti₀.₃O₁.₆₅", "formula": "In30Ti13O71", "method": "Quenched from the melt with the learned potential PET-MAD, which also gave the vibrations, and relaxed with its cell in r²SCAN (our DFT code). The gap with vibrations is from one snapshot, so its difference from the gap at rest is noisy. A gap is at Γ. It passes over one filled level for every 20 anions, and up to as many empty ones that are spread over fewer than ten atoms. The optical permittivity is from r²SCAN in VASP.", "check_against_measurements": {"summary": "Barriers for holes were compared with 18 photoemission values from three groups, mostly of simple oxides on GaN. A change of insulator within one group's values was 0.63 eV off, against 1.03 eV for predicting no change, but among the metal oxides alone it was hardly better than predicting no change. Barriers for electrons failed the same check (1.6 eV off, no better than no change), and oxynitrides, the interface's own dipole and the other properties are unchecked.", "properties": {"barrier for holes": {"bar": "missed, with an error in a change of 0.63 eV, where 0.5 was allowed and predicting no change gives 1.03", "least_change_taken_as_resolved": "0.65 eV"}}, "failed": {"barrier for electrons": "an error in a change of 1.63 eV, against a bar of 0.50 and 1.60 for predicting no change"}}, "known_limit": "Against 12 measured cases on GaN and SiC, ten of this method's conduction edges were within about 0.8 eV, as often high as low. MgO's was about 3 eV too low, and that of an oxide of Al and Ti 1.5 eV too high. So a change in the barrier for electrons between insulators was no better than predicting none.", "caveats": ["By our own rule, a cell is partly crystallised if its cations' strongest Bragg peak is over half a perfect crystal's. Glassy ones have 0.15 to 0.4 of it, and some lie between.", "The hybrid's gaps of these glasses can miss those of real films by about 2 eV either way. Silica's is 9.9 eV against a measured 8.9 (Afanas'ev and Stesmans, 2000), and MgO's barriers on GaN are 2.3 eV for holes and 0.1 for electrons, against a measured 1.2 and 2.8 (Supardan and colleagues, 2019)."], "quench_ps": 13.8, "partly_crystallised": false, "density_g_cm3": 5.532, "optical_permittivity_zz": 4.373, "gap_ev": {"r2scan": 2.222, "hse06": 3.22, "dielectric_dependent_pbe0": 3.76, "dielectric_dependent_pbe0_with_vibrations": 3.571}, "cations": {"In": {"anions_around": 5.433, "median_bond_angstrom": 2.161}, "Ti": {"anions_around": 5.154, "median_bond_angstrom": 1.874}}, "largest_force_left_ev_angstrom": 0.056, "structure_from_learned_potential": {"lattice_angstrom": [[11.658, 0.0, 0.0], [0.0, 11.658, 0.0], [0.0, 0.0, 11.658]], "sites_fractional": [["O", 0.9646, 0.6873, 0.599], ["In", 0.1702, 0.2976, 0.5738], ["O", 0.1503, 0.0446, 0.8564], ["O", 0.6766, 0.3255, 0.7992], ["In", 0.4067, 0.5186, 0.6614], ["O", 0.38, 0.6049, 0.5056], ["Ti", 0.2533, 0.1684, 0.8569], ["Ti", 0.6957, 0.4459, 0.7], ["In", 0.6886, 0.0526, 0.0822], ["O", 0.1551, 0.3942, 0.3931], ["O", 0.5541, 0.4312, 0.6194], ["In", 0.0032, 0.076, 0.755], ["O", 0.8485, 0.3797, 0.2567], ["Ti", 0.7885, 0.6271, 0.8425], ["O", 0.4158, 0.4265, 0.3564], ["Ti", 0.2798, 0.5033, 0.4227], ["In", 0.6154, 0.6656, 0.111], ["In", 0.5049, 0.3124, 0.4877], ["O", 0.3413, 0.9272, 0.6471], ["Ti", 0.9775, 0.095, 0.1456], ["O", 0.6729, 0.1752, 0.2056], ["O", 0.4088, 0.632, 0.7927], ["O", 0.385, 0.1207, 0.787], ["O", 0.8424, 0.489, 0.7879], ["O", 0.7596, 0.6221, 0.9937], ["Ti", 0.7289, 0.9467, 0.845], ["O", 0.9303, 0.7056, 0.8402], ["O", 0.3274, 0.8538, 0.911], ["Ti", 0.389, 0.4703, 0.2048], ["O", 0.7033, 0.5407, 0.2071], ["O", 0.4865, 0.357, 0.1343], ["In", 0.1291, 0.3633, 0.0701], ["O", 0.0436, 0.4763, 0.192], ["O", 0.2048, 0.723, 0.6819], ["O", 0.5561, 0.1812, 0.6292], ["O", 0.0499, 0.768, 0.2996], ["O", 0.0139, 0.1513, 0.5927], ["In", 0.1265, 0.643, 0.1864], ["Ti", 0.0075, 0.415, 0.3402], ["O", 0.1432, 0.0172, 0.3107], ["O", 0.3272, 0.3858, 0.567], ["In", 0.8708, 0.5074, 0.1002], ["In", 0.5537, 0.1972, 0.8054], ["O", 0.0272, 0.401, 0.6147], ["In", 0.6107, 0.7747, 0.4451], ["In", 0.9101, 0.8302, 0.694], ["Ti", 0.7513, 0.0018, 0.5416], ["O", 0.9389, 0.5415, 0.3952], ["O", 0.8997, 0.9529, 0.8438], ["O", 0.265, 0.2856, 0.9649], ["O", 0.5379, 0.7395, 0.9657], ["In", 0.6571, 0.3564, 0.1748], ["O", 0.9105, 0.0799, 0.2901], ["O", 0.2125, 0.8141, 0.451], ["In", 0.0205, 0.389, 0.793], ["In", 0.0785, 0.6293, 0.9211], ["O", 0.0304, 0.9544, 0.0928], ["O", 0.0725, 0.2113, 0.1383], ["O", 0.5671, 0.7709, 0.268], ["In", 0.4414, 0.8816, 0.2136], ["In", 0.4463, 0.9905, 0.934], ["O", 0.5292, 0.9698, 0.0924], ["In", 0.7926, 0.2166, 0.3313], ["In", 0.3702, 0.6745, 0.9678], ["O", 0.7607, 0.0098, 0.692], ["O", 0.1671, 0.258, 0.7575], ["O", 0.977, 0.671, 0.0762], ["O", 0.8543, 0.8843, 0.5088], ["O", 0.3499, 0.1645, 0.2164], ["O", 0.0575, 0.9257, 0.6692], ["Ti", 0.0996, 0.6131, 0.6382], ["O", 0.8598, 0.1311, 0.0515], ["In", 0.4632, 0.0377, 0.5881], ["In", 0.9335, 0.837, 0.9887], ["O", 0.7632, 0.3775, 0.033], ["O", 0.6488, 0.3462, 0.3711], ["O", 0.9573, 0.2763, 0.4107], ["O", 0.652, 0.5883, 0.758], ["O", 0.6891, 0.1035, 0.8987], ["In", 0.0359, 0.1063, 0.4226], ["O", 0.2177, 0.6052, 0.0306], ["In", 0.9262, 0.7245, 0.4277], ["In", 0.5543, 0.7487, 0.7765], ["O", 0.4309, 0.1521, 0.4442], ["In", 0.8891, 0.2809, 0.586], ["O", 0.7412, 0.7894, 0.7782], ["In", 0.8, 0.2514, 0.9208], ["O", 0.9156, 0.2362, 0.7867], ["O", 0.4482, 0.5912, 0.1197], ["O", 0.7754, 0.4161, 0.5658], ["O", 0.6087, 0.9549, 0.4909], ["In", 0.2024, 0.8817, 0.7669], ["O", 0.3563, 0.9517, 0.3501], ["O", 0.1071, 0.8129, 0.9203], ["In", 0.7549, 0.4955, 0.3871], ["O", 0.0093, 0.4412, 0.9652], ["O", 0.2041, 0.1677, 0.4576], ["O", 0.4932, 0.1907, 0.9796], ["O", 0.1264, 0.535, 0.7774], ["Ti", 0.1844, 0.8672, 0.3171], ["O", 0.3039, 0.0755, 0.0109], ["O", 0.7579, 0.8996, 0.003], ["In", 0.3382, 0.7687, 0.5633], ["O", 0.2647, 0.8305, 0.1723], ["O", 0.5198, 0.7609, 0.5966], ["In", 0.1968, 0.9315, 0.0265], ["O", 0.751, 0.6708, 0.4305], ["O", 0.7855, 0.1481, 0.4972], ["O", 0.163, 0.575, 0.5102], ["Ti", 0.3112, 0.106, 0.3526], ["O", 0.2807, 0.3766, 0.1536], ["O", 0.2679, 0.5756, 0.2829], ["Ti", 0.379, 0.2392, 0.0798], ["O", 0.5656, 0.9336, 0.8121]]}, "structure_after_r2scan": {"lattice_angstrom": [[11.958, 0.055, 0.322], [0.055, 11.432, 0.357], [0.322, 0.357, 11.444]], "sites_fractional": [["O", 0.9813, 0.6973, 0.5982], ["In", 0.1876, 0.3092, 0.5685], ["O", 0.1538, 0.037, 0.8745], ["O", 0.6751, 0.3368, 0.8012], ["In", 0.417, 0.5536, 0.6458], ["O", 0.3771, 0.6286, 0.4786], ["Ti", 0.2585, 0.1616, 0.8583], ["Ti", 0.6938, 0.4582, 0.6898], ["In", 0.6873, 0.0471, 0.0911], ["O", 0.165, 0.3946, 0.394], ["O", 0.5614, 0.4559, 0.609], ["In", 0.0268, 0.0885, 0.7533], ["O", 0.8534, 0.3915, 0.258], ["Ti", 0.7899, 0.6386, 0.8334], ["O", 0.4085, 0.4258, 0.3508], ["Ti", 0.288, 0.5149, 0.4186], ["In", 0.6091, 0.676, 0.1088], ["In", 0.5046, 0.3194, 0.4944], ["O", 0.3454, 0.9436, 0.6403], ["Ti", 0.9718, 0.0877, 0.1389], ["O", 0.6735, 0.1724, 0.2116], ["O", 0.4341, 0.6171, 0.8071], ["O", 0.3938, 0.1151, 0.7945], ["O", 0.8387, 0.496, 0.7795], ["O", 0.7506, 0.626, 0.9855], ["Ti", 0.7344, 0.9557, 0.8394], ["O", 0.928, 0.716, 0.8381], ["O", 0.324, 0.8499, 0.9187], ["Ti", 0.3775, 0.4581, 0.1956], ["O", 0.6938, 0.5448, 0.2044], ["O", 0.4743, 0.341, 0.146], ["In", 0.1297, 0.3622, 0.0573], ["O", 0.0555, 0.4613, 0.1929], ["O", 0.2521, 0.7201, 0.6896], ["O", 0.558, 0.2008, 0.635], ["O", 0.0508, 0.7603, 0.2977], ["O", 0.9509, 0.0976, 0.5887], ["In", 0.1166, 0.6338, 0.1818], ["Ti", 0.0201, 0.4136, 0.3494], ["O", 0.1412, 0.9973, 0.3268], ["O", 0.3436, 0.3966, 0.571], ["In", 0.8602, 0.5044, 0.0962], ["In", 0.5511, 0.2112, 0.813], ["O", 0.0229, 0.3652, 0.6038], ["In", 0.6139, 0.7799, 0.4428], ["In", 0.9312, 0.8469, 0.6864], ["Ti", 0.7634, 0.0117, 0.5407], ["O", 0.9432, 0.5432, 0.3929], ["O", 0.8978, 0.9622, 0.832], ["O", 0.2632, 0.2855, 0.9507], ["O", 0.5283, 0.7628, 0.9687], ["In", 0.6372, 0.3591, 0.1808], ["O", 0.914, 0.0752, 0.2927], ["O", 0.1821, 0.7835, 0.4775], ["In", 0.9966, 0.4116, 0.7735], ["In", 0.074, 0.6272, 0.9171], ["O", 0.0216, 0.9423, 0.0965], ["O", 0.0724, 0.1979, 0.1173], ["O", 0.5629, 0.7778, 0.2686], ["In", 0.4307, 0.8869, 0.2215], ["In", 0.4511, 0.9738, 0.937], ["O", 0.5249, 0.9786, 0.0967], ["In", 0.8022, 0.2204, 0.3142], ["In", 0.3691, 0.669, 0.9683], ["O", 0.7471, 0.0339, 0.6917], ["O", 0.1683, 0.2202, 0.7379], ["O", 0.9667, 0.6612, 0.0796], ["O", 0.863, 0.886, 0.5136], ["O", 0.3509, 0.135, 0.2338], ["O", 0.0848, 0.9297, 0.6754], ["Ti", 0.1299, 0.6542, 0.6231], ["O", 0.8554, 0.1276, 0.0503], ["In", 0.4898, 0.0382, 0.6203], ["In", 0.9295, 0.8368, 0.9868], ["O", 0.7555, 0.3737, 0.0394], ["O", 0.6419, 0.3547, 0.3698], ["O", 0.9637, 0.268, 0.4044], ["O", 0.6648, 0.6074, 0.741], ["O", 0.6798, 0.105, 0.9055], ["In", 0.0365, 0.0976, 0.4272], ["O", 0.212, 0.5938, 0.0242], ["In", 0.921, 0.7206, 0.4328], ["In", 0.5579, 0.7546, 0.7749], ["O", 0.4304, 0.1481, 0.4614], ["In", 0.8786, 0.266, 0.5844], ["O", 0.7397, 0.8038, 0.7814], ["In", 0.7937, 0.2542, 0.9199], ["O", 0.9169, 0.2395, 0.7882], ["O", 0.4507, 0.5807, 0.1102], ["O", 0.7807, 0.4175, 0.5603], ["O", 0.6252, 0.9529, 0.5041], ["In", 0.2195, 0.8809, 0.7721], ["O", 0.3538, 0.9233, 0.3821], ["O", 0.1062, 0.808, 0.9251], ["In", 0.7556, 0.4971, 0.381], ["O", 0.0044, 0.4432, 0.9579], ["O", 0.1978, 0.1571, 0.4704], ["O", 0.4826, 0.2057, 0.9819], ["O", 0.108, 0.5531, 0.759], ["Ti", 0.1758, 0.8469, 0.331], ["O", 0.3074, 0.0694, 0.0187], ["O", 0.7579, 0.8979, 0.0085], ["In", 0.3472, 0.8012, 0.5379], ["O", 0.2654, 0.8321, 0.1836], ["O", 0.5128, 0.7477, 0.595], ["In", 0.1904, 0.9273, 0.034], ["O", 0.7518, 0.6746, 0.4253], ["O", 0.7636, 0.1634, 0.4849], ["O", 0.1724, 0.5463, 0.5332], ["Ti", 0.3184, 0.0922, 0.3845], ["O", 0.2741, 0.3554, 0.1498], ["O", 0.263, 0.5784, 0.2721], ["Ti", 0.3668, 0.2236, 0.0857], ["O", 0.5599, 0.9438, 0.7904]]}, "run_times": ["r²SCAN and HSE06 on the channel's crystal in our DFT code (4 atoms): 11 s on 16 vCPUs (Intel Xeon).", "melt, quench and vibrations of the glass with PET-MAD, 6 runs (114 atoms): 1,608 to 2,922 s each on 4 vCPUs (AMD EPYC, Intel Xeon).", "r²SCAN relaxation of the glass in our DFT code, 6 runs (114 atoms): 262 to 987 s each on 16 vCPUs (AMD EPYC, Intel Xeon).", "levels of the glass in our DFT code, once with HSE06 and twice with dielectric-dependent PBE0, 6 runs (114 atoms): 445 to 1,328 s each on 16 vCPUs (AMD EPYC, Intel Xeon).", "melt and quench of the insulator on the channel with PET-MAD, 10 runs (291 atoms): 790 to 1,537 s each on 16 vCPUs (AMD EPYC, Intel Xeon).", "r²SCAN relaxation of the stack in our DFT code, 10 runs (381 atoms): 541 to 957 s each on 16 vCPUs (AMD EPYC, Intel Xeon)."]}